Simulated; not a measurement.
{"formula": "SrPt2Ga2", "space_group": "I4/mmm", "property": "electric field gradients and quadrupole couplings", "method": {"name": "r²SCAN", "program": "dft", "known_error": "These runs use's own PAW data, which differ from the ground state's."}, "notes": ["The gradients are for atoms at rest. Vzz is the tensor's principal value of largest size. A coupling is the size of eQVzz/h, for the isotope's tabulated quadrupole moment Q (Stone, IAEA, INDC(NDS)-0833, 2021).", "Spin–orbit coupling is left out, which can move the gradients at and beside Pt. In our tests it moved some heavy elements' by next to nothing, and Bi's in Bi₂Se₃ by over half.", "We haven't compared a gradient at Pt with measurement, so the known error doesn't cover it."], "caution": "Some of these results are doubtful; see the notes after them.", "values": {"sites": {"Sr": {"Vzz_1e21_V_per_m2": 5.21, "asymmetry": 0.0, "isotope": "87Sr", "quadrupole_coupling_size_MHz": 38.4, "highest_NQR_line_MHz": 6.41}, "Pt": {"Vzz_1e21_V_per_m2": -12.5, "asymmetry": 0.0, "Vzz_axis": "along c (towards a neighbouring Pt)"}, "Ga": {"Vzz_1e21_V_per_m2": -1.26, "asymmetry": 0.0, "isotope": "69Ga", "quadrupole_coupling_size_MHz": 5.22, "highest_NQR_line_MHz": 2.61}}}, "structure": {"cell": {"a": 4.302, "c": 10.844}, "sites": [["Sr", "2a", 0, 0, 0], ["Pt", "4e", 0, 0, 0.3739], ["Ga", "4d", 0, 0.5, 0.25]], "relaxed_in": "r²SCAN", "starting_structure": "a calculated one from the Alexandria database"}, "ground_state": {"method": "r²SCAN", "program": "dft", "energy_above_hull_meV_per_atom": 35, "magnetic_order": "none"}, "notes_on_the_results": {"notes": ["By Löwdin's projections in the DFT code, Pt's d orbitals hold 9.04 electrons, and dxy + dx²−y² − (dxz + dyz)/2 − dz² is −0.03, with z along the axis of Vzz. These counts move charge from anions to cations, so they compare only between sites with like neighbours, and to about 0.03 electron. A positive imbalance makes Vzz more positive, but uneven p orbitals, which aren't counted, often outweigh it.", "The gradient at Pt is what is left of large parts that cancel.", "At Sr and Ga, a coarser mesh of k-points may change the gradient by up to a quarter, or by 0.04 × 10²¹ V/m² where it is small.", "The remaining notes are on the crystal's structure and ground state.", "The crystal lies 35 meV per atom above another structure of this formula, one from Alexandria in space group P4/nmm."]}, "run_times": {"this_property": ["r²SCAN single point with electric field gradients (5 atoms, 4,000 k-points): 18 s on 4 vCPUs (Intel Xeon).", "r²SCAN single point with electric field gradients on a coarser k-mesh as a check (5 atoms, 1,944 k-points): 29 s on 4 vCPUs (Intel Xeon).", "r²SCAN single point (5 atoms, 864 k-points): 10 s on 4 vCPUs (AMD EPYC).", "Together these used 3.8 vCPU-minutes."]}}